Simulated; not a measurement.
{"formula": "TlMgPuBr6", "space_group": "P-31c", "property": "effective masses", "method": {"name": "r²SCAN+rVV10 without spin–orbit coupling or phonons, as the bare bands' conductivity masses, averaged over each edge's carriers at 300 K", "program": "The DFT code and BoltzTraP2 26.3.1"}, "notes": ["A carrier's mass is the harmonic mean over directions.", "The distance to the next band is the least at one k-point, among the states within 0.1 eV of the edge.", "The masses are averaged over magnetic domains.", "A density-of-states mass is that of one band with both spins which would hold as many carriers.", "The moments are held in their order, which a real crystal may have lost at 300 K. Another order, even of nearly the same energy, can halve or double a heavy mass.", "Values are capped at 50 mₑ. A heavier mass is only rough, and the interpolation's noise can make it far too light.", "In reality an actinide's 5f bands are much changed by spin–orbit coupling and by correlation, which are left out, so the figures for any edge that is made of them are only a rough guide.", "The remaining notes are on the crystal's structure and ground state.", "A partly filled 5f shell has several states in r²SCAN, and a calculation can end in one that is up to 0.1 eV per atom above the lowest, with another gap and another ranking of the magnetic orders.", "r²SCAN puts the filled 5f levels of plutonium too high and the empty ones too low, so the real gap may be much wider than r²SCAN's, as it was by 1.5 to 2 eV in our tests of three dioxides.", "With spin–orbit coupling a gap in r²SCAN+rVV10 is usually too narrow, so it needn't be nearer the real one than the gap without.", "r²SCAN+rVV10 can choose the wrong magnetic order, or give one to a crystal that really has none."], "caution": "Some of these results are doubtful; see the notes after them.", "values": {"electron_mass_mₑ": 43, "electron_masses_by_direction_mₑ": {"in the ab plane": 32, "along c": "over 50"}, "electron_density_of_states_mass_mₑ": 11, "effective_density_of_conduction_states_at_300_K_per_cm3": 8.8e+20, "conduction_bottom_at": "M", "distance_to_the_next_conduction_band_of_its_spin_eV": 0.0, "distance_to_the_conduction_bottom_of_the_other_spin_eV": 1.69, "hole_mass_mₑ": "over 50", "hole_masses_by_direction_mₑ": {"in the ab plane": "over 50", "along c": "over 50"}, "hole_density_of_states_mass_mₑ": 22, "effective_density_of_valence_states_at_300_K_per_cm3": 2.6e+21, "valence_top_at": "L", "distance_to_the_next_valence_band_of_its_spin_eV": 0.0, "distance_to_the_valence_top_of_the_other_spin_eV": 0.96}, "structure": {"cell": {"a": 7.225, "c": 13.715}, "sites": [["Tl", "2b", 0, 0, 0], ["Mg", "2c", "1/3", "2/3", 0.25], ["Pu", "2d", "2/3", "1/3", 0.25], ["Br", "12i", 0.0206, 0.381, 0.1349]], "relaxed_in": "r²SCAN+rVV10", "starting_structure": "a calculated one from the Alexandria database"}, "ground_state": {"method": "r²SCAN+rVV10", "program": "dft", "energy_above_hull_meV_per_atom": 58, "magnetic_order": "ferromagnetic", "kind_of_order_is_decided_in_this_method": false}, "notes_on_the_results": {"notes": ["Electrons, whose edge lies at M: 32.1 mₑ in the ab plane and 130 along c, with a harmonic mean of 42.9. Their density-of-states mass, that of one band with both spins which would hold as many carriers as all their valleys do, is 10.7 mₑ. At the edge's own wavevector, the next band of its spin lies 0.02 eV higher. Among the states within 0.1 eV of the edge, that vertical distance falls to zero. The other spin's edge lies about 1.69 eV higher.", "The valence band comes within 0.02 eV of its top at M too.", "Holes, whose edge lies at L: 1500 mₑ in the ab plane and 1300 along c, with a harmonic mean of 1400. Their band comes within 0.02 eV of that edge at M, where the gap counts as direct. Their density-of-states mass, that of one band with both spins which would hold as many carriers as all their valleys do, is 22.2 mₑ. At the edge's own wavevector, the next band of its spin lies 0.01 eV lower. Among the states within 0.1 eV of the edge, that vertical distance falls to zero. The other spin's edge lies about 0.96 eV lower.", "HSE06 puts the valence top at Γ, so the holes' masses may differ from these.", "The gap of these bands, 1.06 eV, is well under HSE06's, 3.28, so their edges may be other states than the real ones, or have other shapes.", "The interpolation failed our checks on a uniform k-mesh of 108 points, so these masses are from one of 256, with any finer points near the band edges.", "The remaining notes are on the crystal's structure and ground state.", "The ground state's moments on plutonium are the spins alone, without the orbital moments that spin–orbit coupling brings. The real moments on plutonium, and their order, may be quite different, or they may vanish.", "The magnetic order is undecided, since the lowest states are too close to rank with confidence.", "A distortion to a lower symmetry strains the crystal by up to 0.3% and shifts atoms by up to 0.02 Å, which is averaged out in the structure that is given."], "on_the_method": {"known_error": "We have no test on magnets or on bands as narrow as its electrons' and holes', whose masses depend strongly on the functional, and whose real carriers often hop as small polarons."}}, "run_times": {"this_property": ["r²SCAN+rVV10 single point with band energies, 10 runs (18 atoms, 60 k-points, spin-polarised): from 98 s (bands at 40 k-points) to 12 min (bands at 320 k-points) on 16 vCPUs (Intel Xeon), summing to 44 min.", "BoltzTraP2, band interpolation and Boltzmann transport, 2 runs (18 atoms, 10 bands): 3 s (90 irreducible k-points) and 4 s (34 irreducible k-points) on 4 vCPUs (AMD EPYC).", "Together these used 12 vCPU-hours."]}}